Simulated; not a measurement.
{"formula": "Tl3Sm2BiSe6", "space_group": "C2/m", "property": "effective masses", "method": {"name": "r²SCAN+rVV10 without spin–orbit coupling or phonons, as the bare bands' conductivity masses, averaged over each edge's carriers at 300 K", "program": "Our DFT code and BoltzTraP2 26.3.1 (and our DFT code for the ground state's spin–orbit coupling)", "known_error": "We have no test with 4f electrons in the core, and in our tests on two lead chalcogenides, of whose gaps spin–orbit coupling takes much, masses without it were about four times the measured ones or more."}, "notes": ["A carrier's mass is the harmonic mean over directions.", "The distance to the next band is the least at one k-point, among the states within 0.1 eV of the edge.", "Real 4f levels, which are left out, can lie within the gap, and then take the place of a band edge.", "Coordinates of k are in the reciprocal axes of the conventional cell.", "The remaining notes are on the crystal's structure and ground state.", "Sm is calculated as trivalent, with its 4f electrons held in the core, so their moment and levels are left out. Its PAW file is pslibrary's, regenerated with an added f projector that was set by agreement with VASP.", "Sm's empty 4f level may really lie below the conduction band, and narrow the gap.", "Without spin–orbit coupling, the gap in r²SCAN+rVV10 of a compound of Pb, Bi or Po can be far wider than the real one, as it is in PbTe and Bi₂Te₃.", "With spin–orbit coupling a gap in r²SCAN+rVV10 is usually too narrow, so it needn't be nearer the real one than the gap without."], "caution": "Some of these results are doubtful; see the notes after them.", "structure": {"cell": {"a": 7.326, "b": 12.693, "c": 8.019, "beta": 107.75}, "sites": [["Tl", "2a", 0, 0, 0], ["Tl", "4g", 0, 0.3327, 0], ["Sm", "4h", 0, 0.1666, 0.5], ["Bi", "2d", 0, 0.5, 0.5], ["Se", "4i", 0.2351, 0, 0.7134], ["Se", "8j", 0.2388, 0.332, 0.7123]], "relaxed_in": "r²SCAN+rVV10", "starting_structure": "a calculated one from the Alexandria database"}, "values": {"electron_mass_mₑ": 0.25, "electron_masses_by_direction_mₑ": {"along [10−1]": 0.13, "at 5° from [101]": 0.42, "along b": 0.45}, "electron_density_of_states_mass_mₑ": 0.29, "effective_density_of_conduction_states_at_300_K_per_cm3": 4e+18, "conduction_bottom_at": "zone-boundary point k = (0, 1, 0)", "distance_to_the_next_conduction_band_eV": 0.7, "hole_mass_mₑ": 0.38, "hole_masses_by_direction_mₑ": {"at 9° from the normal to the ab plane": 0.26, "at 9° from a": 0.46, "along b": 0.51}, "hole_density_of_states_mass_mₑ": 0.39, "effective_density_of_valence_states_at_300_K_per_cm3": 6.1e+18, "valence_top_at": "zone-boundary point k = (0, 0, 0.5)", "distance_to_the_next_valence_band_eV": 1.04}, "ground_state": {"method": "r²SCAN+rVV10", "program": "Our DFT code, and our DFT code for spin–orbit coupling", "energy_above_hull_meV_per_atom": 3, "magnetic_order_without_4f_moments": "none"}, "notes_on_the_results": {"notes": ["Spin–orbit coupling, which is left out, takes much of r²SCAN+rVV10's gap, so the real masses may be far from these, and even several times lighter.", "Spin–orbit coupling, which is left out, may take much of so narrow a gap or invert it, which would make these masses false.", "The remaining notes are on the crystal's structure and ground state.", "The earlier builds can't add it with PAW files that hold 4f electrons in the core. The two runs' gaps are 0.53 eV with the coupling and 0.96 eV without it, and the gap that is given adds that change to the ground state's own."]}, "run_times": {"this_property": ["Our DFT code, r²SCAN+rVV10 single point with band energies, 6 runs (12 atoms, 30 k-points): from 10 s (bands at 272 k-points) to 42 s (bands at 320 k-points) on 16 vCPUs, summing to 2.4 min.", "BoltzTraP2, band interpolation and Boltzmann transport (12 atoms, 2 bands, 734 irreducible k-points): 20 s on 4 vCPUs (AMD EPYC).", "Together these used 40 vCPU-minutes."]}}